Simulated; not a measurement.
{"formula": "Y2MgZr3N6", "space_group": "C2/m", "property": "Bader charges", "method": {"name": "r²SCAN, with Bader's analysis of the density", "program": "our DFT code", "known_error": "In our tests on over 100 crystals, our DFT code's and VASP's mean charges of an element differed by 0.01 e in the median, and by about 0.3 e at most, in perchlorates, where our DFT code's match a calculation with all the electrons."}, "notes": ["Sites are numbered by element in the order of the structure's list, and are given only where an element's atoms differ by 0.05 e or more.", "A Bader charge is not an oxidation state: in a salt it's usually smaller, and in an alloy it also counts how the atoms share the space.", "Our own script averages the atoms' charges, and gives any maximum of the density on a bond between two like atoms of a non-metal or metalloid to those atoms.", "Electrons between the atoms, as in an electride, count as an atom's unless the density has a maximum there."], "structure": {"cell": {"a": 14.396, "b": 3.287, "c": 6.621, "beta": 103.89}, "sites": [["Y", "4i", 0.3359, 0, 0.6723], ["Mg", "2a", 0, 0, 0], ["Zr", "2c", 0, 0, 0.5], ["Zr", "4i", 0.3371, 0, 0.1665], ["N", "4i", 0.1617, 0, 0.5935], ["N", "4i", 0.1671, 0, 0.0693], ["N", "4i", 0.4954, 0, 0.254]], "relaxed_in": "r²SCAN", "starting_structure": "a calculated one from the Alexandria database"}, "values": {"mean_charges_e": {"Y": 1.85, "Mg": 1.72, "Zr": 2.16, "N": -1.99}, "charges_of_unlike_sites_e": {"N1": -1.95, "N2": -1.99, "N3": -2.02}, "mean_basin_volumes_Å3": {"Y": 12.6, "Mg": 5.2, "Zr": 11.3, "N": 14.7}}, "ground_state": {"method": "r²SCAN", "program": "our DFT code", "energy_above_hull_meV_per_atom": 33, "magnetic_order": "none"}, "run_times": {"this_property": ["Our DFT code, r²SCAN single point with Bader charges (12 atoms, 600 k-points): 16 s on 16 vCPUs (AMD EPYC)."]}}